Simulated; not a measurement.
{"formula": "LaCo2SiP", "space_group": "I4mm", "property": "Bader charges", "method": {"name": "r²SCAN, with Bader's analysis of the density", "program": "our DFT code", "known_error": "In our tests on over 100 crystals, our DFT code's and VASP's mean charges of an element differed by 0.01 e in the median, and by about 0.3 e at most, in perchlorates, where our DFT code's match a calculation with all the electrons."}, "notes": ["A Bader charge is not an oxidation state: in a salt it's usually smaller, and in an alloy it also counts how the atoms share the space.", "Our own script averages the atoms' charges, and gives any maximum of the density on a bond between two like atoms of a non-metal or metalloid to those atoms.", "Electrons between the atoms, as in an electride, count as an atom's unless the density has a maximum there.", "The remaining notes are on the crystal's structure and ground state.", "r²SCAN puts the magnetic metals Cr, Fe and Co too low in energy beside many of their compounds, so one that has been made can seem unstable, most of all where that element is among its competing phases.", "r²SCAN can give a metal moments that are too large, or that the real one lacks, and can choose the wrong order."], "values": {"mean_charges_e": {"La": 1.53, "Co": -0.23, "Si": -0.14, "P": -0.92}, "mean_basin_volumes_Å3": {"La": 19.8, "Co": 12.8, "Si": 15.8, "P": 17.8}}, "structure": {"cell": {"a": 3.996, "c": 9.885}, "sites": [["La", "2a", 0, 0, 0], ["Co", "4b", 0, 0.5, 0.2448], ["Si", "2a", 0, 0, 0.3555], ["P", "2a", 0, 0, 0.6404]], "relaxed_in": "r²SCAN", "starting_structure": "a calculated one from the Open Quantum Materials Database"}, "ground_state": {"method": "r²SCAN", "program": "our DFT code", "energy_above_hull_meV_per_atom": 83, "magnetic_order": "ferromagnetic"}, "run_times": {"this_property": ["Our DFT code, r²SCAN single point with Bader charges (5 atoms, 1,200 k-points, spin-polarised): 69 s on 4 vCPUs (AMD EPYC)."]}}